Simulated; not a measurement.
{"material": "amorphous SiO₂/largely crystalline HfO₂ with an oxide layer of 50% Be and 50% Tm", "family": "dipole layers between amorphous silica and largely crystalline hafnia", "design": {"dopant": "Be", "codopant": "Tm", "share": 50}, "added_cations_1e14_per_cm2": {"Be": 3.63, "Tm": 3.63}, "method": "Learned potentials made this structure. NEP89 quenched the two films, and PET-MAD relaxed them, and then, with every mass set to 25 u, melted the middle of the stack at 5000 K, held it at 3200 K for 4.5 ps, cooled it to 1400 K in 9 ps and then to 100 K, and relaxed it. r²SCAN in our DFT code at 500 eV (PAW, Γ point, dipole correction) then relaxed it for up to 12 steps, towards 0.12 eV/Å. Atoms tagged 0 stayed where the potentials put them, and those tagged 2 moved as one body. The undoped stacks' and crystalline oxides' values were calculated beforehand in our DFT code, with the same PAW files. A threshold shift is the vacuum step of a blank, which is the same stack with a layer of HfO₂, less this stack's. The learned potential is poor for open 4f shells, so it melted Lu in place of Tm, and only the DFT relaxation tells the two apart. There Tm is trivalent, with its 4f electrons held in the core, so their levels are left out of the gap.", "check_against_measurements": "This method missed its check: for six elements, differences between mean shifts were 0.32 V off, where 0.25 was allowed and predicting no change gives 0.44. That supports a large change's direction, and not its size. The other quantities are unchecked. No measured shift was compared for Be. No measured shift was compared for Tm.", "limits": "There is no silicon channel, gate metal or fixed charge, and the layer was put at the interface by hand. The potentials have no explicit long-range electrostatics. PET-MAD's energies favour large dipoles more than r²SCAN's do, so it probably exaggerates differences between layers. The slab's free faces can set its gap. The melt's height is fixed by an assumed volume for each oxide, which the added thickness mostly repeats.", "note": "This is one small glass. Its step scatters from glass to glass by 0.6 to 1.2 V, depending on the layer, so only the mean of many is a prediction. A state's shares are as our DFT code divides it among the atoms, and another division would give other shares.", "caution": "Some of these results are doubtful; see the notes after them.", "zero_of_the_shifts": "The blank only adds HfO₂ to HfO₂, which should shift nothing, yet its vacuum step lies 0.26 ± 0.05 V from that of the stack with no layer, for an unknown cause. So the zero of these shifts is unsure by about that much, and those from the blank were mostly more negative than the measured ones. This layer's mean shift is negative from the blank and positive from the stack with no layer, so the calculation doesn't show which way it moves a threshold.", "threshold_shift_of_all_cells_V": {"mean": -0.06, "standard_error": 0.083, "cells": 127, "mean_from_the_stack_with_no_layer": 0.203}, "r2SCAN": {"vacuum_step_hafnia_less_silica_eV": -0.787, "slab_gap_eV": 4.158, "highest_filled_state_shares": {"O": 0.94, "Si": 0.0, "Hf": 0.05, "Tm": 0.01, "Be": 0.0}, "lowest_empty_state_shares": {"O": 0.55, "Si": 0.15, "Hf": 0.27, "Tm": 0.02, "Be": 0.01}, "threshold_shift_V": -0.304, "largest_force_left_eV_per_angstrom": 0.102, "dopants": {"Be": {"effective_coordination_number": 3.09, "oxygen_bond_angstrom": 1.586, "share_of_its_oxygens_on_Si": 0.42, "share_of_its_oxygens_on_Hf": 0.58}, "Tm": {"effective_coordination_number": 4.83, "oxygen_bond_angstrom": 2.18, "share_of_its_oxygens_on_Si": 0.24, "share_of_its_oxygens_on_Hf": 0.88}}, "Si_O_Si_bridges": 41, "oxygens_on_one_Si": 14, "O_O_bonds": 0}, "structure_from_the_learned_potentials": {"cell_angstrom": [10.5, 10.5, 28.0], "elements": "O O O Si O O Si Si O O O O O O Si O O Si Si O O O Si O O Si Si Si Si O O O Si Si O O O O O O O O O Si O Si O O O O O O Si Si Si O Si O Si O Si O O Si O Si Si O O O O O O O Hf Hf O O O Hf O O O Hf O Hf Hf O O O O Hf O Hf O O Hf O Hf O Hf O O Hf O Hf O O O O O O Hf O O O O Hf Hf Hf O O O O O Hf O Hf O O O Hf Hf Hf O O Hf O Hf O O O O O Tm Be Be O O Tm O Be O O O O Be O Tm Tm O O", "tags": "010101000100110001111001111100000010100001110011001100111000000011110011212111122111122221111111211112222122122221112211222111121211211221221121111111111111111111", "positions_angstrom": [[1.491, 1.993, 8.698], [2.556, 4.988, 9.649], [9.067, 2.102, 5.193], [6.15, 10.047, 10.983], [9.126, 8.83, 7.35], [2.973, 7.633, 10.096], [10.117, 4.784, 8.074], [3.852, 3.66, 6.362], [1.049, 8.034, 7.417], [4.815, 9.496, 10.262], [8.272, 7.332, 5.35], [5.706, 0.946, 7.92], [7.453, 2.177, 9.547], [0.17, 10.154, 8.91], [5.2, 6.271, 6.976], [8.322, 10.027, 5.155], [3.523, 3.583, 7.922], [1.126, 0.706, 9.704], [2.296, 3.256, 12.163], [6.01, 8.01, 14.791], [6.817, 9.215, 17.654], [2.605, 4.09, 5.449], [10.39, 8.672, 8.353], [6.334, 2.775, 14.005], [7.691, 6.185, 10.453], [6.459, 5.48, 11.246], [7.187, 2.381, 11.134], [9.371, 6.314, 10.389], [1.323, 4.971, 5.824], [8.034, 4.657, 5.546], [4.728, 7.453, 5.97], [4.507, 6.543, 8.424], [7.152, 0.854, 8.671], [3.943, 8.838, 6.266], [2.456, 10.281, 9.926], [4.949, 4.838, 6.272], [9.941, 4.924, 9.645], [9.481, 3.463, 7.37], [6.614, 1.457, 5.474], [8.233, 0.871, 7.452], [0.058, 4.29, 5.084], [7.215, 10.111, 9.731], [2.943, 4.708, 12.472], [3.457, 9.097, 9.472], [1.112, 4.947, 7.452], [1.286, 8.006, 5.804], [0.622, 3.553, 12.258], [6.297, 5.901, 12.811], [4.82, 10.1, 5.839], [6.773, 6.34, 7.237], [9.937, 6.144, 11.853], [0.449, 1.21, 11.08], [9.26, 3.594, 5.753], [5.319, 1.043, 6.329], [2.525, 3.322, 9.174], [0.524, 8.956, 13.871], [3.636, 6.188, 9.716], [9.29, 6.03, 7.435], [9.034, 8.709, 5.726], [0.013, 8.662, 5.076], [8.076, 6.075, 6.353], [2.578, 8.879, 5.416], [1.52, 6.485, 5.327], [8.101, 0.973, 5.829], [9.925, 7.637, 9.579], [3.226, 4.9, 15.823], [6.837, 9.079, 13.879], [8.379, 8.733, 14.127], [3.565, 8.89, 7.845], [4.25, 2.17, 5.933], [2.742, 2.064, 13.16], [6.496, 3.861, 11.191], [7.124, 5.463, 22.217], [9.471, 0.363, 17.784], [4.412, 5.7, 22.317], [1.098, 7.338, 14.888], [10.272, 2.783, 17.264], [2.721, 1.346, 18.773], [2.842, 6.743, 19.404], [4.529, 1.798, 22.357], [8.436, 0.349, 22.359], [9.686, 0.652, 14.216], [7.126, 5.562, 16.337], [4.382, 2.217, 18.099], [4.116, 4.211, 16.981], [7.194, 7.391, 21.531], [1.63, 3.656, 20.748], [5.49, 7.413, 22.75], [0.21, 3.581, 22.336], [7.456, 1.954, 16.48], [3.583, 9.515, 20.174], [0.073, 4.114, 15.625], [5.58, 0.738, 18.867], [7.97, 1.711, 14.597], [8.372, 1.448, 19.991], [1.689, 0.65, 16.089], [9.786, 9.171, 22.152], [8.461, 7.321, 17.831], [9.425, 5.718, 18.619], [3.418, 10.229, 14.49], [8.492, 2.201, 18.087], [8.253, 8.149, 22.924], [8.539, 6.273, 20.386], [9.402, 5.2, 21.911], [5.919, 2.047, 20.924], [0.954, 1.115, 17.81], [2.943, 2.207, 21.275], [5.122, 5.487, 20.502], [4.439, 5.158, 14.708], [2.558, 5.113, 21.754], [3.207, 0.09, 22.516], [8.711, 9.104, 20.442], [6.614, 3.969, 20.769], [3.608, 9.443, 17.201], [2.729, 4.028, 19.13], [10.361, 5.506, 16.88], [10.485, 6.86, 22.397], [4.402, 9.027, 21.986], [4.096, 6.163, 13.051], [4.179, 5.356, 18.695], [4.859, 3.748, 22.831], [5.72, 0.108, 22.477], [8.247, 3.387, 21.815], [8.856, 3.599, 14.668], [5.139, 7.123, 17.94], [6.67, 7.43, 16.675], [0.248, 7.361, 19.131], [9.614, 1.892, 21.694], [1.027, 9.863, 18.839], [0.434, 0.443, 22.304], [5.542, 3.688, 18.958], [5.057, 9.334, 18.566], [7.056, 0.207, 20.851], [9.607, 8.908, 18.364], [8.231, 4.03, 19.024], [3.105, 7.441, 22.212], [1.916, 0.311, 20.783], [0.421, 8.311, 16.593], [1.522, 6.918, 21.005], [6.027, 8.862, 20.584], [0.517, 1.906, 20.128], [0.218, 5.105, 20.266], [1.064, 8.887, 21.12], [2.556, 6.342, 16.303], [1.491, 0.385, 13.99], [9.613, 9.582, 14.073], [0.154, 5.131, 12.687], [6.12, 1.131, 11.537], [0.319, 5.62, 14.17], [6.897, 4.712, 14.533], [4.857, 5.949, 10.862], [3.319, 0.058, 16.061], [6.441, 9.06, 12.24], [6.565, 0.152, 14.274], [8.56, 2.319, 11.991], [2.754, 7.32, 13.737], [10.111, 2.336, 11.723], [2.838, 2.773, 10.678], [4.682, 1.384, 14.175], [2.088, 8.063, 17.911], [4.294, 1.439, 16.263], [2.059, 3.869, 15.391]]}, "structure_after_r2SCAN": {"cell_angstrom": [10.5, 10.5, 28.0], "elements": "O O O Si O O Si Si O O O O O O Si O O Si Si O O O Si O O Si Si Si Si O O O Si Si O O O O O O O O O Si O Si O O O O O O Si Si Si O Si O Si O Si O O Si O Si Si O O O O O O O Hf Hf O O O Hf O O O Hf O Hf Hf O O O O Hf O Hf O O Hf O Hf O Hf O O Hf O Hf O O O O O O Hf O O O O Hf Hf Hf O O O O O Hf O Hf O O O Hf Hf Hf O O Hf O Hf O O O O O Tm Be Be O O Tm O Be O O O O Be O Tm Tm O O", "tags": "010101000100110001111001111100000010100001110011001100111000000011110011212111122111122221111111211112222122122221112211222111121211211221221121111111111111111111", "positions_angstrom": [[1.491, 1.993, 8.698], [2.529, 4.996, 9.619], [9.067, 2.102, 5.193], [6.157, 10.117, 10.99], [9.126, 8.83, 7.35], [3.019, 7.629, 10.117], [10.117, 4.784, 8.074], [3.852, 3.66, 6.362], [1.049, 8.034, 7.417], [4.826, 9.529, 10.283], [8.272, 7.332, 5.35], [5.706, 0.946, 7.92], [7.5, 2.181, 9.526], [0.171, 10.158, 8.892], [5.2, 6.271, 6.976], [8.322, 10.027, 5.155], [3.523, 3.583, 7.922], [1.141, 0.695, 9.688], [2.443, 3.342, 12.13], [6.66, 8.258, 14.844], [7.53, 9.394, 17.698], [2.605, 4.09, 5.449], [10.39, 8.672, 8.353], [6.74, 3.026, 13.878], [7.73, 6.227, 10.255], [6.548, 5.535, 11.112], [7.282, 2.425, 11.116], [9.398, 6.308, 10.37], [1.323, 4.971, 5.824], [8.034, 4.657, 5.546], [4.728, 7.453, 5.97], [4.507, 6.543, 8.424], [7.152, 0.854, 8.671], [3.943, 8.838, 6.266], [2.473, 10.274, 9.884], [4.949, 4.838, 6.272], [9.992, 4.922, 9.643], [9.481, 3.463, 7.37], [6.614, 1.457, 5.474], [8.233, 0.871, 7.452], [0.058, 4.29, 5.084], [7.215, 10.127, 9.732], [3.052, 4.816, 12.384], [3.485, 9.094, 9.478], [1.112, 4.947, 7.452], [1.286, 8.006, 5.804], [0.769, 3.565, 12.247], [6.46, 6.082, 12.632], [4.82, 10.1, 5.839], [6.773, 6.34, 7.237], [9.819, 6.049, 11.875], [0.524, 1.194, 11.072], [9.26, 3.594, 5.753], [5.319, 1.043, 6.329], [2.523, 3.318, 9.164], [0.896, 9.092, 13.798], [3.63, 6.172, 9.699], [9.29, 6.03, 7.435], [9.034, 8.709, 5.726], [0.013, 8.662, 5.076], [8.076, 6.075, 6.353], [2.578, 8.879, 5.416], [1.52, 6.485, 5.327], [8.101, 0.973, 5.829], [9.99, 7.633, 9.59], [3.677, 5.116, 15.755], [7.218, 9.321, 13.756], [8.78, 9.055, 13.595], [3.565, 8.89, 7.845], [4.25, 2.17, 5.933], [3.008, 2.218, 13.138], [6.634, 3.922, 11.141], [7.798, 5.624, 22.113], [10.005, 0.565, 17.707], [5.086, 5.861, 22.213], [1.455, 7.459, 14.82], [10.764, 2.984, 17.166], [3.29, 1.444, 18.717], [3.425, 6.843, 19.253], [5.203, 1.958, 22.252], [9.11, 0.51, 22.255], [10.15, 0.909, 13.958], [7.562, 5.746, 16.2], [4.877, 2.485, 18.043], [4.67, 4.494, 16.864], [7.868, 7.552, 21.426], [2.304, 3.817, 20.643], [6.164, 7.574, 22.646], [0.884, 3.742, 22.232], [8.021, 2.152, 16.296], [4.239, 9.661, 20.065], [0.506, 4.258, 15.509], [6.157, 0.997, 18.702], [8.401, 1.938, 14.389], [9.013, 1.631, 19.893], [2.2, 0.817, 16.08], [10.46, 9.332, 22.048], [9.069, 7.415, 17.741], [10.108, 5.877, 18.534], [3.93, 10.434, 14.457], [8.976, 2.367, 17.962], [8.926, 8.31, 22.819], [9.213, 6.434, 20.282], [10.076, 5.361, 21.806], [6.593, 2.208, 20.819], [1.476, 1.312, 17.799], [3.617, 2.368, 21.17], [5.796, 5.648, 20.398], [4.778, 5.296, 14.532], [3.232, 5.274, 21.65], [3.881, 0.25, 22.412], [9.385, 9.265, 20.337], [7.288, 4.13, 20.664], [4.219, 9.655, 17.121], [3.487, 4.074, 19.029], [10.879, 5.734, 16.674], [11.159, 7.021, 22.292], [5.076, 9.188, 21.882], [4.285, 6.237, 12.898], [4.869, 5.566, 18.594], [5.533, 3.909, 22.727], [6.394, 0.269, 22.372], [8.921, 3.548, 21.711], [9.293, 3.839, 14.441], [5.732, 7.354, 17.895], [7.291, 7.615, 16.674], [0.863, 7.524, 19.01], [10.287, 2.053, 21.589], [1.564, 10.03, 18.736], [1.108, 0.604, 22.2], [6.205, 3.865, 18.82], [5.673, 9.599, 18.473], [7.73, 0.368, 20.746], [10.153, 9.086, 18.246], [8.867, 4.203, 18.941], [3.779, 7.602, 22.108], [2.59, 0.472, 20.679], [0.927, 8.514, 16.512], [2.196, 7.079, 20.901], [6.701, 9.022, 20.479], [1.163, 2.095, 20.024], [0.907, 5.258, 20.148], [1.738, 9.048, 21.015], [3.028, 6.575, 16.178], [1.952, 0.465, 14.013], [10.032, 9.832, 13.736], [0.231, 5.138, 12.674], [6.159, 1.223, 11.522], [0.707, 5.761, 14.02], [7.315, 4.978, 14.356], [4.924, 5.899, 10.753], [3.853, 0.293, 16.032], [6.48, 9.18, 12.254], [6.974, 0.395, 14.164], [8.664, 2.323, 11.961], [3.078, 7.494, 13.618], [10.255, 2.288, 11.809], [2.928, 2.795, 10.644], [5.076, 1.655, 14.09], [2.666, 8.247, 17.783], [4.738, 1.719, 16.196], [2.496, 4.069, 15.392]]}, "notes_on_the_results": {"known_limit": "Where our DFT code holds a lanthanide's 4f shell in the core, it uses pslibrary's PAW files with an added f projector. That projector was set by agreement with VASP, so a repeat in VASP isn't wholly independent. "}, "run_times": ["melt and quench of 2 cells with the learned potential PET-MAD, 64 runs (162 atoms): 2,083 to 5,245 s each on 4 vCPUs (AMD EPYC, Intel Xeon).", "r²SCAN relaxation in our DFT code, 128 runs (162 atoms): 116 to 1,040 s each on 16 vCPUs (AMD EPYC, Intel Xeon).", "HSE06 single point in our DFT code, 4 runs (162 atoms): 441 to 1,067 s each on 16 vCPUs (AMD EPYC, Intel Xeon)."]}